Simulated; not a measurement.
{"formula": "Ca2Ir4InSn3", "space_group": "P-4m2", "property": "plasma frequency and Fermi velocity", "method": {"name": "r²SCAN", "program": "The DFT code and BoltzTraP2 26.3.1", "known_error": "In our tests on 28 metals, its plasma frequencies missed the measured ones by 13% in the median and were mostly too high, most of all in the magnets Fe and FeSn, at 1.7 and 2.6 times the measured."}, "notes": ["BoltzTraP2 interpolated the bands from 252 irreducible k-points. The sums over the Fermi surface are at 300 K, without spin–orbit coupling. The plasma frequency is Drude's, unscreened. All electrons are taken to have one mean free path λ, which isn't calculated. Correlations that make electrons heavier are left out."], "values": {"plasma_frequency_eV": 3.6, "rms_fermi_velocity_1e5_m_per_s": 4.96, "resistivity_times_mean_free_path_1e-16_ohm_m2": 20.0, "lowest_plasma_frequency_eV": 2.79, "highest_plasma_frequency_eV": 3.95, "resistivity_times_mean_free_path_along_best_axis_1e-16_ohm_m2": 16.8, "resistivity_times_mean_free_path_along_worst_axis_1e-16_ohm_m2": 33.0}, "structure": {"cell": {"a": 4.385, "c": 11.12}, "sites": [["Ca", "2g", 0, 0.5, 0.2413], ["Ir", "1a", 0, 0, 0], ["Ir", "1b", 0.5, 0.5, 0], ["Ir", "2g", 0, 0.5, 0.6378], ["In", "1c", 0.5, 0.5, 0.5], ["Sn", "1d", 0, 0, 0.5], ["Sn", "2g", 0, 0.5, 0.8708]], "relaxed_in": "r²SCAN", "starting_structure": "a calculated one from the Alexandria database"}, "ground_state": {"method": "r²SCAN", "program": "dft", "energy_above_hull_meV_per_atom": 36, "magnetic_order": "none"}, "notes_on_the_results": {"notes": ["The plasma frequency is 3.95 eV in the ab plane and 2.79 along c, with a root mean square of 3.60. On their own k-mesh, these sums have 0.43 states per eV and atom at the Fermi level.", "The resistivity times λ is 16.8 × 10⁻¹⁶ Ω m² in the ab plane and 33.0 along c, with a harmonic mean of 20.0."]}, "run_times": {"this_property": ["r²SCAN single point with band energies (10 atoms, 200 k-points, bands at 50 k-points): 35 s on 4 vCPUs (AMD EPYC).", "r²SCAN single point with band energies, 4 runs (10 atoms, 200 k-points): from 18 s (bands at 105 k-points) to 40 s (bands at 320 k-points) on 16 vCPUs (AMD EPYC), summing to 2.2 min.", "BoltzTraP2, band interpolation and Boltzmann transport, 3 runs (10 atoms, 9 bands): from 3 s (50 irreducible k-points) to 4 s (252 irreducible k-points) on 4 vCPUs (AMD EPYC), summing to 10 s.", "Together these used 38 vCPU-minutes."]}}